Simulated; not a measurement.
{"formula": "Sr2CaMoO6", "space_group": "P2_1/c", "property": "refractive index and optical absorption", "method": {"name": "r²SCAN by independent particles, moved to HSE06's gap, without excitons, local fields, phonons or spin–orbit coupling", "program": "dft", "known_error": "In our tests on 54 crystals with direct gaps over 1.2 eV, it missed the refractive index measured below the gap by 3% on average, while Abbe numbers were about a quarter too high, and absorption near the edge was often only half the measured."}, "notes": ["The onsets share the error of HSE06's gap. In our tests on 25 oxides of early transition metals to which it gave 2 to 4 eV, HSE06 missed the measured gap, mostly an edge of absorption, by 0.4 eV on average, and was usually too wide.", "The remaining notes are on the crystal's structure and ground state.", "The gap in r²SCAN is typically 20 to 30% too narrow, by our tests."], "structure": {"cell": {"a": 5.749, "b": 5.87, "c": 9.979, "beta": 124.97}, "sites": [["Sr", "4e", 0.2582, 0.044, 0.7486], ["Ca", "2a", 0, 0, 0], ["Mo", "2d", 0.5, 0, 0.5], ["O", "4e", 0.1911, 0.0268, 0.2733], ["O", "4e", 0.2713, 0.6868, 0.04], ["O", "4e", 0.3645, 0.232, 0.0474]], "relaxed_in": "r²SCAN", "starting_structure": "a measured one from the Crystallography Open Database"}, "values": {"refractive_index_at_long_wavelengths": 2.1, "electronic_permittivity": 4.43, "refractive_index_at_589_nm": 2.18, "refractive_index_at_589_nm_by_polarisation": {"at 55° from a": 2.18, "along b": 2.19, "at 20° from c": 2.19}, "birefringence_at_long_wavelengths": 0.013, "birefringence_at_589_nm": 0.015, "abbe_number": 18, "onset_of_direct_absorption_at_1_per_μm_eV": 4.04, "onset_above_band_gap_eV": 0.25, "onset_of_direct_absorption_at_10_per_μm_eV": 4.21, "direct_absorption_at_589_nm_per_μm": 0, "efficiency_of_an_ideal_solar_cell_0.5_μm_thick_by_direct_absorption_percent": 0.0}, "measured": ["The measured optical gap is 2.7 eV, at room temperature, from the onset of optical absorption, taken here to be of the form with space group P2_1/c (quoted by Berger and Neaton, Physical Review B, 2012).", "A measured optical gap includes the effect of vibrations, which usually narrow it, by as much as 1 eV in the widest gaps. The exciton's binding lowers it too, and only some calculations include that. It can lie above a calculated one where the gap is indirect or forbidden, or where it is read from a Tauc plot, which depends on the kind of transition that is assumed."], "ground_state": {"method": "r²SCAN", "program": "dft", "energy_above_hull_meV_per_atom": 0, "magnetic_order": "none"}, "notes_on_the_results": {"notes": ["Every transition is moved up by 1.02 eV, which makes the least direct gap 3.83 eV, as in HSE06. The band gap in HSE06 is 3.79 eV, and without phonons nothing is absorbed between the two.", "The transition across r²SCAN's least direct gap, at Γ, is forbidden or nearly so: its Kane energy 2|p|²/m is under 0.01 eV. The first transition at that point whose mean Kane energy is 1 eV or more lies 0.39 eV higher.", "The polarisations' onsets lie close together: their spread, from where one reaches 1 per μm to where all do, is 0.07 eV.", "Up to 11 eV, the mean ε₂, smoothed, has peaks of 7.9 at 5.0 eV, 6.3 at 9.0 eV and 5.8 at 10.1 eV."]}, "run_times": {"this_property": ["HSE06 single point with band energies (20 atoms, 36 k-points, bands at 6 k-points): 2.5 min on 16 vCPUs (AMD EPYC).", "r²SCAN single point with independent-particle optics, 2 runs (20 atoms, 75 k-points): 23 s (1 k-point for the optics, 72 empty bands) and 6.7 min (100 empty bands) on 4 vCPUs (AMD EPYC).", "Together these used 68 vCPU-minutes."]}}